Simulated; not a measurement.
{"formula": "Ti2Te3", "space_group": "R-3", "property": "plasma frequency and Fermi velocity", "method": {"name": "r²SCAN+rVV10", "program": "The DFT code and BoltzTraP2 26.3.1", "known_error": "In our tests on 28 metals, its plasma frequencies missed the measured ones by 13% in the median and were mostly too high, most of all in the magnets Fe and FeSn, at 1.7 and 2.6 times the measured."}, "notes": ["BoltzTraP2 interpolated the bands from 444 irreducible k-points. The sums over the Fermi surface are at 300 K, without spin–orbit coupling. The plasma frequency is Drude's, unscreened. All electrons are taken to have one mean free path λ, which isn't calculated. Correlations that make electrons heavier are left out.", "These are the figures of the magnetic order that is given, and can change much with that order.", "The remaining notes are on the crystal's structure and ground state.", "r²SCAN+rVV10 can give a metal moments that are too large, or that the real one lacks, and can choose the wrong order."], "caution": "The crystal's structure or ground state is in some doubt; see the notes after the results.", "values": {"plasma_frequency_eV": 1.35, "rms_fermi_velocity_1e5_m_per_s": 1.89, "resistivity_times_mean_free_path_1e-16_ohm_m2": 54.7, "lowest_plasma_frequency_eV": 0.95, "highest_plasma_frequency_eV": 1.52, "resistivity_times_mean_free_path_along_best_axis_1e-16_ohm_m2": 45.2, "resistivity_times_mean_free_path_along_worst_axis_1e-16_ohm_m2": 93.6, "spin_polarisation_of_current_percent": 3}, "structure": {"cell": {"a": 6.793, "c": 18.864}, "sites": [["Ti", "3a", 0, 0, 0], ["Ti", "3b", 0, 0, 0.5], ["Ti", "6c", 0, 0, 0.1602], ["Te", "18f", 0.0033, 0.3446, 0.9202]], "relaxed_in": "r²SCAN+rVV10", "starting_structure": "a calculated one from the Materials Project"}, "ground_state": {"method": "r²SCAN+rVV10", "program": "dft", "energy_above_hull_meV_per_atom": 4, "magnetic_order": "ferromagnetic", "kind_of_order_is_decided_in_this_method": false}, "notes_on_the_results": {"notes": ["The plasma frequency is 1.52 eV in the ab plane and 0.95 along c, with a root mean square of 1.35.", "The resistivity times λ is 45.2 × 10⁻¹⁶ Ω m² in the ab plane and 93.6 along c, with a harmonic mean of 54.7.", "The mean plasma frequency is 0.97 eV for the majority spin and 0.94 eV for the minority spin, which add in squares. In these sums the two spins have 0.23 and 0.27 states per eV and atom, with root-mean-square velocities of 2.01 and 1.79 × 10⁵ m/s. With one relaxation time, the current's spin polarisation is 3%, in favour of the majority spin.", "The remaining notes are on the crystal's structure and ground state.", "The magnetic order is undecided, since the lowest states are too close to rank with confidence."]}, "run_times": {"this_property": ["r²SCAN+rVV10 single point with band energies, 5 runs (10 atoms, 8×8×8 k-mesh, spin-polarised): from 24 s (bands at 60 k-points) to 52 s (bands at 320 k-points) on 16 vCPUs (AMD EPYC), summing to 3.2 min.", "BoltzTraP2, band interpolation and Boltzmann transport, 3 runs (10 atoms, 15 bands): from 6 s (172 irreducible k-points) to 7 s (444 irreducible k-points) on 4 vCPUs (AMD EPYC), summing to 20 s.", "Together these used 53 vCPU-minutes."]}}